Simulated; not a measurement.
{"formula": "C14H24Cu2O18", "space_group": "P-1", "property": "magnetic ground state among collinear orders", "method": {"name": "r²SCAN+rVV10", "program": "dft", "known_error": "On insulators without a U in our tests, it told rightly whether a magnet has a net moment or is an antiferromagnet in 124 of 135, missed measured ordered moments by 0.4 μB on average, and gave an order to 9 of 22 that really have none. Its competing phases and elements may have used one too. Put on one zero, their energies agreed within 0.13 meV per atom in nine of ten, but about one magnetic run in fifty ended in another state."}, "notes": ["The formula unit of a net moment is CuH₁₂C₇O₉.", "The moments are spins alone, and a site's is that within a sphere whose radius is about 0.4 of its atom's shortest bond.", "A label such as O1 counts that element's sites, in the structure's order.", "r²SCAN binds monovalent Cu in oxides too weakly against divalent Cu and the metal, by about 0.1 eV for each Cu atom in our test against measurement. So it makes Cu₂O unstable against CuO and Cu, though the real one is stable.", "Without a U, the gap in r²SCAN+rVV10 of a compound with moments on an open d shell can be several times too narrow."], "caution": "Some of these results are doubtful; see the notes after them.", "values": {"magnetic_order": "ferromagnetic", "kind_of_order_is_decided_in_this_method": false, "net_moment_μB_per_formula_unit": 1.0, "magnetisation_T": 0.045, "site_moments_μB": {"Cu": 0.72, "O1": 0.06, "O2": 0.03, "O4": 0.03}, "list_of_orders": [{"order": "spins opposed in none of the Cu–Cu pairs at 3.53 Å, none at 6.17 Å, all at 6.33 Å and none at 8.17 Å", "energy_meV_per_magnetic_atom": -0.3}, {"order": "spins opposed in none of the Cu–Cu pairs at 3.53 Å, none at 6.17 Å, all at 6.33 Å and all at 8.17 Å", "energy_meV_per_magnetic_atom": -0.3}, {"order": "spins opposed in none of the Cu–Cu pairs at 3.53 Å, all at 6.17 Å, none at 6.33 Å and none at 8.17 Å", "energy_meV_per_magnetic_atom": -0.3}, {"order": "spins opposed in none of the Cu–Cu pairs at 3.53 Å, all at 6.17 Å, none at 6.33 Å and all at 8.17 Å", "energy_meV_per_magnetic_atom": -0.3}, {"order": "parallel spins", "energy_meV_per_magnetic_atom": 0}, {"order": "spins opposed in all of the Cu–Cu pairs at 3.53 Å, none at 6.17 Å, all at 6.33 Å and all at 8.17 Å", "energy_meV_per_magnetic_atom": 0.6}]}, "structure": {"cell": {"a": 6.442, "b": 9.152, "c": 10.871, "alpha": 62.64, "beta": 73.36, "gamma": 65.07}, "sites": [["Cu", "2i", 0.0615, 0.2716, 0.0782], ["H", "2i", 0.0855, 0.9616, 0.7306], ["H", "2i", 0.176, 0.9625, 0.2168], ["H", "2i", 0.2402, 0.1186, 0.7502], ["H", "2i", 0.2705, 0.6254, 0.6642], ["H", "2i", 0.3097, 0.6301, 0.012], ["H", "2i", 0.3516, 0.1237, 0.5979], ["H", "2i", 0.3714, 0.5759, 0.8852], ["H", "2i", 0.3861, 0.3286, 0.3398], ["H", "2i", 0.3677, 0.7483, 0.411], ["H", "2i", 0.4665, 0.112, 0.161], ["H", "2i", 0.491, 0.1887, 0.9933], ["H", "2i", 0.5223, 0.1352, 0.3672], ["C", "2i", 0.0262, 0.5377, 0.4259], ["C", "2i", 0.0834, 0.3809, 0.8101], ["C", "2i", 0.0767, 0.4889, 0.6586], ["C", "2i", 0.1817, 0.6334, 0.3695], ["C", "2i", 0.1989, 0.6021, 0.599], ["C", "2i", 0.2531, 0.6731, 0.4546], ["C", "2i", 0.3039, 0.669, 0.2246], ["O", "2i", 0.0725, 0.4538, 0.8891], ["O", "2i", 0.061, 0.0602, 0.2445], ["O", "2i", 0.1091, 0.2221, 0.8568], ["O", "2i", 0.2682, 0.669, 0.9182], ["O", "2i", 0.3264, 0.0446, 0.6952], ["O", "2i", 0.4471, 0.2157, 0.414], ["O", "2i", 0.3898, 0.2023, 0.079], ["O", "2i", 0.3671, 0.5482, 0.1804], ["O", "2i", 0.3505, 0.8079, 0.1584]], "relaxed_in": "r²SCAN+rVV10", "starting_structure": "a measured one from the Crystallography Open Database"}, "ground_state": {"method": "r²SCAN+rVV10", "program": "dft", "energy_above_hull_meV_per_atom": 106}, "notes_on_the_results": {"notes": ["By their coarse meshes of k-points, the list's energies can be several meV off.", "The lowest orders that were compared lie within 1 meV per magnetic atom of each other, so in this method the crystal would order only below about 10 K, if at all, unless other pairs of spins couple more strongly.", "The crystal's relaxation moved far from the starting structure.", "Its volume ends 9% smaller and its cell's b ends 13% longer than in the measured structure from which it began. The calculation leaves out thermal and zero-point expansion.", "The magnetic order is undecided, since the lowest states are too close to rank with confidence. One of them has opposed spins and no net moment, and the values are for another.", "No state is clearly lower than this one, of those found from 22 collinear starts. The list's distances and energies, per Cu, are from rougher runs with fewer k-points, on the structure relaxed from parallel spins. With the full k-points, and relaxed only where that promised a gain, the best other state lies 0.3 meV per Cu lower. That is so slight that parallel spins are shown by convention. The gap depends on the order: in r²SCAN+rVV10 and on the same k-points, another state, with opposed spins and no net moment, has a gap that is 0.07 eV wider. The list leaves out further states, from 0.0 up."]}}